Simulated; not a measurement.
{"formula": "Ni3OF5", "space_group": "P2_1", "property": "Bader charges", "method": {"name": "r²SCAN+U (U = 2.4 eV on Ni), with Bader's analysis of the density", "program": "our DFT code", "known_error": "In our tests on over 100 crystals, our DFT code's and VASP's mean charges of an element differed by 0.01 e in the median, and by about 0.3 e at most, in perchlorates, where our DFT code's match a calculation with all the electrons."}, "notes": ["A Bader charge is not an oxidation state: in a salt it's usually smaller, and in an alloy it also counts how the atoms share the space.", "Our own script averages the atoms' charges, and gives any maximum of the density on a bond between two like atoms of a non-metal or metalloid to those atoms.", "The remaining notes are on the crystal's structure and ground state.", "In our tests on five chlorides and bromides, the gap in r²SCAN with a U was up to 1.5 eV too narrow. We have tested no fluoride, whose gap may be several eV too narrow.", "r²SCAN+U can choose the wrong magnetic order, or give one to a crystal that really has none."], "structure": {"cell": {"a": 5.575, "b": 4.639, "c": 7.697, "beta": 93.9}, "sites": [["Ni", "2a", 0.0763, 0, 0.3307], ["Ni", "2a", 0.2518, 0.5015, 0.9914], ["Ni", "2a", 0.412, 0.9791, 0.6682], ["O", "2a", 0.2133, 0.6898, 0.7666], ["F", "2a", 0.0442, 0.7867, 0.1023], ["F", "2a", 0.1219, 0.1934, 0.5636], ["F", "2a", 0.2856, 0.2946, 0.2258], ["F", "2a", 0.3809, 0.7939, 0.4295], ["F", "2a", 0.453, 0.1913, 0.8975]], "relaxed_in": "r²SCAN+U (U = 2.4 eV on Ni)", "starting_structure": "a calculated one from the Alexandria database"}, "values": {"mean_charges_e": {"Ni": 1.52, "O": -0.78, "F": -0.75}, "mean_basin_volumes_Å3": {"Ni": 8.6, "O": 12.5, "F": 12.2}}, "ground_state": {"method": "r²SCAN+U", "program": "our DFT code", "energy_above_hull_meV_per_atom": 68, "magnetic_order": "antiferromagnetic"}, "run_times": {"this_property": ["Our DFT code, r²SCAN+U single point with Bader charges (18 atoms, 196 k-points, spin-polarised): 1.8 min on 16 vCPUs (AMD EPYC)."]}}